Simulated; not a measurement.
{"property": "capture of carriers at a defect's level", "host": "3C-SiC", "formula": "SiC", "space_group": "F-43m", "defect": "Rh on a site of Si", "symbol": "Rh_Si", "level": "(0/-1)", "series": ["Capture at the levels of Rh_Si in 3C-SiC", "Capture at the (0/-1) level of Rh_Si in 3C-SiC, alone and with a neighbouring defect", "Capture at the (0/-1) level of defects on a site of Si in 3C-SiC", "Capture at the (0/-1) level of Rh on a group-IV site, in several hosts"], "method": "Every value is calculated by DFT, and not measured, in our plane-wave PAW DFT code. Each is under its method's name: the screened hybrid HSE06; DD-r²SCAN, which is r²SCAN with a share of 1/ε∞ = 0.153 of unscreened exact exchange; the middle-range hybrid HISS; or plain r²SCAN, whose gap is too narrow. The cell has 216 sites, on r²SCAN's lattice, with a shifted 2×2×2 k-mesh and smooth cutoffs centred on 390 eV (HSE06 and HISS) and 450 eV (DD-r²SCAN and r²SCAN). Each charge's start came from a search of many sites, shapes and spins in r²SCAN and HSE06. HSE06 relaxed those starts. To find two states that a downhill path joins, one charge's structure is then given the other charge and relaxed. Each method relaxed both states at those spins, and followed each along the line through the minima, with closed shells kept unpolarised. Lower electronic states were searched for at both minima's structures, and not at the other points. The points take a looser SCF tolerance than the default, which moved a test's energy by under 0.2 meV. Where the carrier leaves its orbital on the defect, the difference of the two curves is extended as a straight line. Levels have Kumagai and Oba's correction (Phys. Rev. B 89, 195205), and count from that method's own band edges. The ions beyond the cell are added, as a second vibration that a point charge displaces, to the relaxation energies, Huang–Rhys factors, light, barriers and cross-sections. Cross-sections follow Alkauskas, Yan and Van de Walle (Phys. Rev. B 90, 075202), on each method's anharmonic curves. All take HSE06's electron–phonon coupling with the bands within 26 meV of the edge, uncorrected for the cell's charge, and a point charge's Sommerfeld factor at HSE06's harmonic mean mass. That analysis is by our own code. There is no spin–orbit coupling, dispersion term, vibrational entropy or narrowing of the gap by vibrations.", "lab_check": {"result": "This kind missed most of the marks that were set before it was compared with measurements. Only its levels passed. The figures are HSE06's, mostly for Si, Ge and GaN, and no gate oxide or silicon nitride was checked.", "levels": "Passed in HSE06 and DD-r²SCAN, and missed in the other two. 55 of 57 were found, and missed by 0.13 eV on average (10% of the gap), and by up to 0.67. DD-r²SCAN's missed by 0.13, HISS's by 0.18 and r²SCAN's by 0.28. Differences within a host missed by 0.14 eV, which is 90% of their mean size, though those over 0.2 eV had the right sign in 93% of pairs. The only three in oxides (Ga₂O₃ and ZnO) were all about 0.4 eV too shallow (34 to 71% of their depth). HSE06's gaps of GaN and AlN are 8% too narrow, and the other hybrids' 5 to 16% too wide. Oxides' gaps may be further off.", "relaxation_energies": "Missed. 20 were too large by 0.17 eV on average (53% of the measured mean), as an offset and not a factor, and the other hybrids' were larger still. In GaN about 0.07 eV of that comes from how the measured ones are defined. Changes within a host were good to 28%, and those over 0.1 eV had the right sign in 96% of pairs. Ten phonon energies were 37% too low, largely as they leave out the ions beyond the cell.", "light": "Missed. All 16 energies were too low, by 0.45 eV on average (17%; DD-r²SCAN's missed by 12% and HISS's by 11%) and by up to 1.3 in ZnO, though changes over 0.2 eV within a host all had the right sign. Ten widths in GaN were within 11% on average, but their order was unreliable.", "cross_sections": "Missed badly. 30 of 44 got a value. The 16 that release under three times their relaxation energy were off by a median factor of 10, and by up to 10⁵. The other 14 were off by a median factor of about 6,000, and by up to 10¹⁰ or more, nearly all too low, as were all 7 at attractive centres.", "barriers": "Missed. The cross-sections' own had a value for only 11, which missed by 0.02 eV on average, or as much as their size. Of the 16 classical barriers on the curves, 8 were under 0.1 eV, and the rest were 0.12 to 2.3 eV. So a high barrier or a small cross-section here doesn't show that the real capture is slow."}, "known_error": "A random sample, of 69 levels of 25 defects, was repeated in HSE06 in a cell about twice as large, at one k-point. In gaps over 2 eV the levels moved by 0.3% of the gap on average, the relaxation energies by 1.5% of their mean and the barriers by 5% of theirs. In narrower gaps those were 1.3%, 7% and 27%, the last mostly in a few cases. Cross-sections typically moved under twofold, but at worst by over 10⁵ (in Ge). By the later, fuller set of those repeats, about one in nine distances between the minima, and one in seven Huang–Rhys factors, moved by 10% or more. Searching 26 crossings in all coordinates changed their barriers by about 20% of their mean, and lowered 5 by over 0.1 eV. In a small cell, VASP's HSE06 repeated 172 sums of the two relaxation energies to 0.3% of their mean in the wider gaps, and to 0.5% in the narrower. In one more it ended in another electronic state, and was 55% higher. A barrier that rests on an extended curve is rough. Searching 47 defects again, with three times the random moves, found a state that was over 0.1 eV lower at 5 of their 154 stable charges (3%), all in oxides.", "definitions": "Q is the mass-weighted distance along the straight line from the higher charge's minimum (x = 0) to the lower's (x = 1). A charge's relaxation energy is its energy at the other's structure above its own minimum. Its phonon energy is from the cell's curvature along Q about that minimum, and its Huang–Rhys factor counts the phonons in its relaxation. A barrier on the curves is the least classical energy at which the two states meet, with the carrier at its band's edge. Tunnelling or a crossing off the line can make a real activation energy far lower, and a repulsive centre's field adds to it. Marcus's is (released − λ)²/4λ, for the mean relaxation energy λ, where the two are within twofold. A capture is inverted if it releases more than the final charge's relaxation energy. Light's energies are vertical ones, between the level and that band's edge. They're given where they lie in the gap and both charges keep the carrier on the defect, and don't show that it glows. A width is at half height, for a Gaussian. It takes one vibration along the line for all those in the cell, and so is narrower than they would give wherever soft and stiff ones both take part. A cross-section is for direct capture by many phonons alone, into one final structure, and is the coefficient over √(3kT/m), with the density-of-states mass. It leaves out capture through excited or hydrogen-like states, other vibrations, Auger capture and light, so a real one can be far larger. The carrier is taken to be in its band, though many oxides trap holes by themselves. A host's atom between the sites, with an empty site beside it, has sometimes just swung aside by about 1 Å, with its bonds whole. A small v is a vacancy.", "notes_with_values_in_HSE06_unless_they_name_another_method": ["Some of these results are doubtful; see the notes after them."], "band_gap_eV": {"HSE06": 2.23, "DD-r²SCAN": 2.6, "HISS": 2.75, "r²SCAN": 1.72}, "level_above_valence_band_eV": {"HSE06": 2.17, "DD-r²SCAN": 2.32, "HISS": 2.42, "r²SCAN": 1.82}, "distance_between_the_minima_u½Å": {"HSE06": 0.72, "DD-r²SCAN": 0.69, "HISS": 0.88, "r²SCAN": 0.65}, "longest_move_of_an_atom_Å": {"HSE06": 0.06, "DD-r²SCAN": 0.07, "HISS": 0.09, "r²SCAN": 0.05}, "part_of_each_relaxation_energy_from_ions_beyond_the_cell_eV": 0.08, "states": [{"charge": 0, "net_spin_μB": 1, "structure_in_HSE06": "One Rh lies on a 4-fold site of Si, with 4 C at 2.00 Å.", "relaxation_energy_eV": {"HSE06": 0.29, "DD-r²SCAN": 0.29, "HISS": 0.33, "r²SCAN": 0.24}, "phonon_energy_meV": {"HSE06": 59, "DD-r²SCAN": 60, "HISS": 53, "r²SCAN": 57}, "Huang_Rhys_factor": {"HSE06": 4.2, "DD-r²SCAN": 4.1, "HISS": 5.3, "r²SCAN": 3.4}}, {"charge": -1, "net_spin_μB": 2, "structure_in_HSE06": "One Rh lies on a 4-fold site of Si, with 4 C at 2.03 Å.", "relaxation_energy_eV": {"HSE06": 0.29, "DD-r²SCAN": 0.29, "HISS": 0.34, "r²SCAN": 0.23}, "phonon_energy_meV": {"HSE06": 60, "DD-r²SCAN": 61, "HISS": 57, "r²SCAN": 57}, "Huang_Rhys_factor": {"HSE06": 4.2, "DD-r²SCAN": 4.0, "HISS": 5.3, "r²SCAN": 3.3}}], "electron_capture": {"reaction": "Rh_Si(0) + e⁻ → Rh_Si(-1)", "centre": "neutral", "energy_released_eV": {"HSE06": 0.05, "DD-r²SCAN": 0.28, "HISS": 0.33, "r²SCAN": -0.1}, "barrier_on_the_curves_eV": {"HSE06": 0.05, "DD-r²SCAN": 0.0, "HISS": 0.0}, "Marcus's_barrier_eV": {"HSE06": 0.05, "DD-r²SCAN": 0.0, "HISS": 0.0, "r²SCAN": 0.12}, "absorbed_light_that_frees_the_carrier_eV": {"HSE06": 0.34, "DD-r²SCAN": 0.57, "HISS": 0.66, "r²SCAN": 0.14}, "doubts_on_the_cross_section": "The coupling was taken at a minimum beyond the stretch over which the curves follow one orbital, so it may be another orbital's. The coupling is that of one of several orbitals of nearly the same energy, so the carrier's own may differ.", "direct_multiphonon_cross_section_at_300_K_cm²": {"HSE06": 2.3e-15, "DD-r²SCAN": 1.5e-14, "HISS": 2.3e-14}, "its_range_among_the_hybrids_in_decades": 1.0, "in_HSE06": {"coupling_eV_per_u½Å": 0.11, "coupling_taken_at": "Rh_Si(-1)", "Sommerfeld_factor_at_300_K": 1.0, "coefficient_at_300_K_cm³_per_s": 4.8e-08, "cross_section_cm²": {"150 K": 3.1e-15, "450 K": 2e-15}, "its_activation_energy_near_300_K_eV": -0.01}}, "hole_capture": {"reaction": "Rh_Si(-1) + h⁺ → Rh_Si(0)", "centre": "attractive", "energy_released_eV": {"HSE06": 2.17, "DD-r²SCAN": 2.32, "HISS": 2.42, "r²SCAN": 1.82}, "barrier_rests_on_an_extended_curve_in": "HSE06, DD-r²SCAN, HISS and r²SCAN", "barrier_on_the_curves_eV": {"HSE06": "over 2.5", "DD-r²SCAN": "over 2.5", "HISS": "over 2.5", "r²SCAN": "over 2.5"}, "Marcus's_barrier_eV": {"HSE06": "over 2.5", "DD-r²SCAN": "over 2.5", "HISS": "over 2.5", "r²SCAN": "over 2.5"}, "emitted_light_eV": {"HSE06": 1.88, "DD-r²SCAN": 2.03, "HISS": 2.09, "r²SCAN": 1.58}, "its_width_at_0_K_eV": {"DD-r²SCAN": 0.35, "HISS": 0.35}, "doubts_on_the_cross_section": "In HSE06 the capture releases over three times its relaxation energy, where one vibration gives far too little, and other routes usually take over. The coupling was taken at a minimum beyond the stretch over which the curves follow one orbital, so it may be another orbital's. The coupling is that of one of several orbitals of nearly the same energy, so the carrier's own may differ. An attractive centre often captures much faster through its hydrogen-like states.", "direct_multiphonon_cross_section_at_300_K_cm²": {"HSE06": "under 1e-24", "DD-r²SCAN": "under 1e-24", "HISS": "under 1e-24", "r²SCAN": "under 1e-24"}, "in_HSE06": {"coupling_eV_per_u½Å": 0.016, "coupling_taken_at": "Rh_Si(-1)", "Sommerfeld_factor_at_300_K": 11.0}}, "agreement_between_methods": {"the_level_lies": {"in the gap's upper half": "HSE06, DD-r²SCAN and HISS", "outside the gap": "r²SCAN"}, "the_lower_barrier_on_the_curves_is": {"the electron's": "HSE06, DD-r²SCAN, HISS and r²SCAN"}, "the_electron's_capture_is": {"not inverted": "HSE06, DD-r²SCAN, HISS and r²SCAN"}, "the_hole's_capture_is": {"inverted": "HSE06, DD-r²SCAN, HISS and r²SCAN"}, "range_of_λ_among_the_hybrids_as_percent_of_its_mean": 16}, "atoms_in_HSE06": {"orbital_that_takes_the_carrier": "By Löwdin's projections at x = 0.5 and one k-point, which can make like atoms differ, it has 31% on Rh1 (mostly d), 9% on C4 (mostly p), 9% on C1 (mostly p), 9% on C3 (mostly p) and 8% on C2 (mostly p), and 4% on the half of the atoms that is furthest from the defect.", "bonds_and_near_distances_that_change_most_Å_from_0_to_-1": ["Si4–C1 1.900 → 1.861", "Si1–C4 1.900 → 1.861", "C2–Si3 1.900 → 1.861", "Si2–C3 1.900 → 1.861", "Si6–C1 1.864 → 1.828", "Si5–C2 1.864 → 1.828"], "columns": "atom | place at x = 0, in Å from the defect's middle | move to x = 1, in Å | moments at x = 0 and 1, in μB | Bader charges likewise", "nearest_atoms": ["Rh1 | 0.00 0.00 0.00 | 0.00 0.00 0.00 | 0.40 0.82 | 0.53 0.46", "C1 | 1.14 -1.19 -1.13 | 0.00 0.00 -0.06 | 0.06 0.10 | -2.28 -2.41", "C2 | 1.14 1.19 1.13 | 0.00 0.00 0.06 | 0.06 0.10 | -2.28 -2.41", "C3 | -1.13 1.19 -1.14 | 0.00 0.00 -0.06 | 0.06 0.10 | -2.28 -2.41", "C4 | -1.13 -1.19 1.14 | 0.00 0.00 0.06 | 0.06 0.10 | -2.29 -2.41", "Si1 | -2.18 0.00 2.18 | 0.01 -0.01 0.01 | 0.01 0.03 | 2.83 2.85", "Si2 | -2.18 0.00 -2.18 | 0.01 0.01 -0.01 | 0.01 0.03 | 2.83 2.85", "Si3 | 2.18 0.00 2.18 | -0.01 0.01 0.01 | 0.01 0.03 | 2.83 2.85", "Si4 | 2.18 0.00 -2.18 | -0.01 -0.01 -0.01 | 0.01 0.03 | 2.83 2.85", "Si5 | -0.01 2.21 2.19 | 0.01 -0.01 0.01 | 0.02 0.04 | 2.86 2.87", "Si6 | -0.01 -2.21 -2.19 | 0.01 0.01 -0.01 | 0.02 0.04 | 2.86 2.87"]}, "curves_in_HSE06": {"columns": "x | Q in u½Å | the cell's energy in eV above its own minimum, of Rh_Si(0) | of Rh_Si(-1). Brackets mark a point that the curve leaves out, as one charge's electrons are changing their state there or before it, and a dash one that wasn't obtained.", "points": ["-3.57 | -2.56 | 2.593 | –", "-2.60 | -1.87 | 1.395 | –", "-1.69 | -1.22 | 0.596 | –", "-0.81 | -0.58 | 0.138 | (0.501)", "0.00 | 0.00 | 0.000 | 0.213", "0.25 | 0.18 | 0.013 | 0.121", "0.50 | 0.36 | 0.053 | 0.054", "0.75 | 0.54 | 0.120 | 0.014", "1.00 | 0.72 | (0.207) | 0.000", "1.80 | 1.29 | (0.533) | 0.144", "2.63 | 1.89 | – | 0.606", "3.46 | 2.48 | – | 1.406", "4.33 | 3.10 | – | 2.606"]}, "host_crystal": {"primitive_cell_Å": ["2.1783 -2.1783 0.0000", "-2.1783 0.0000 -2.1783", "2.1783 2.1783 0.0000"], "supercell_matrix": [[-3, 0, 3], [-3, 0, -3], [-3, -6, -3]], "nearest_image_Å": 13.1, "means_over_directions_in_r²SCAN": {"optical_permittivity": 6.55, "static_permittivity": 9.86, "mean_longitudinal_optical_phonon_meV": 121}, "masses_of_one_band_and_valley_in_HSE06": {"electron": {"density_of_states": 0.32, "harmonic_mean": 0.28}, "hole": {"density_of_states": 1.7, "harmonic_mean": 0.46}}}, "notes_on_the_results": {"notes_with_values_in_HSE06_unless_they_name_another_method": ["In HSE06 and r²SCAN the carrier changes its orbital on the defect between the minima. The curves keep to one orbital, so barriers beyond that change are less sure.", "In r²SCAN the level lies outside the gap, so one of the two charges would give up its carrier to a band."]}, "run_times": ["HSE06 relaxation and search for lower electronic states in our DFT code, 3 runs (216 atoms): 44 to 90 s each on one H100.", "HSE06 in our DFT code: both charges' relaxations, the points of both curves, and the searches for lower electronic states (216 atoms): 399 s on one H100.", "HSE06 relaxation of the perfect supercell, and band edges in the primitive cell, in our DFT code (216 atoms): 14 s on one H200.", "HSE06 electron–phonon couplings with the band edges in our DFT code (216 atoms): 108 s on one H100.", "DD-r²SCAN in our DFT code: both charges' relaxations, the points of both curves, and the searches for lower electronic states (216 atoms): 610 s on one H100.", "DD-r²SCAN relaxation of the perfect supercell, and band edges in the primitive cell, in our DFT code (216 atoms): 15 s on one H100.", "HISS in our DFT code: both charges' relaxations, the points of both curves, and the searches for lower electronic states (216 atoms): 627 s on one H100.", "HISS relaxation of the perfect supercell, and band edges in the primitive cell, in our DFT code (216 atoms): 27 s on one H200.", "r²SCAN in our DFT code: both charges' relaxations, the points of both curves, and the searches for lower electronic states (216 atoms): 2,082 s on 32 vCPUs (AMD EPYC 9755).", "r²SCAN relaxation of the perfect supercell, and band edges in the primitive cell, in our DFT code (216 atoms): 50 s on 32 vCPUs (AMD EPYC 9755)."]}